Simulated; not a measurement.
{"formula": "La3NiAl2O9", "space_group": "P321", "property": "orbital make-up of the electronic states", "method": {"name": "r²SCAN+U (U = 2.4 eV on Ni), with Löwdin's projections of the states", "program": "our DFT code", "known_error": "In our tests on eleven compounds of Cr to Ni, VASP's U, which acts on other orbitals than our DFT code's, gave the d states 1 to 9 points more of the valence edge, in one made the lowest empty state another band's, and moved the d states' centre up by up to 0.4 eV and the anion's p down by up to 0.6 in the five where those were compared, while another choice of orbitals often changes a share by 10 to 60% of itself."}, "notes": ["Our DFT code projects the states on free atoms' orbitals, made orthogonal by Löwdin's method, and our own script averages over energy, so counts and shares are approximate.", "A shell's centre is the mean energy of the middle 80% of its filled states, over all its element's atoms, and its marks are the means around their 10% and 90% points. Its count includes its share of the bonds, so a formally empty shell has one too.", "What a shell has below the lowest energy that is counted, as in the 2s bands of N, O and F, is left out, so its count can be short.", "Energies are from the Fermi level, and states are counted down to −12 eV. A shell may have gaps between its marks, so its centre is a mean and needn't be a level. Weight in a distant band can pull a mark far out, and the centre too.", "The U lowers the filled states of the shell that it acts on and raises the empty ones, so these figures depend on its size.", "Densities of states are of both spins, and are converged to about 5%, except beside narrow peaks and in dips. Those at the Fermi level are averaged over about 0.1 eV, so beside a steep edge they take in its tail.", "The rest of the states lies in shells that aren't named, such as most elements' outer s, or in no orbital, as between the atoms. Most metals' empty p shells aren't projected on, so their neighbours' counts and shares take in part of that weight.", "The d shell of La is wide enough to take in part of the neighbours' states, so its weight in the filled states and at the Fermi level can be too high.", "The f shell of La is empty in the free atom, so its count is mixed in from other states, and its weight in the filled states and at the Fermi level depends much on the projection.", "The remaining notes are on the crystal's structure and ground state.", "r²SCAN+U can choose the wrong magnetic order, or give one to a crystal that really has none."], "caution": "The crystal's structure or ground state is in some doubt; see the notes after the results.", "values": {"filled_shells": {"La 5d": {"electrons_per_atom": 1.1, "centre_eV": -3.19, "lower_mark_eV": -5.4, "upper_mark_eV": -1.4}, "La 4f": {"electrons_per_atom": 0.2, "centre_eV": -2.26, "lower_mark_eV": -4.8, "upper_mark_eV": -1.1}, "Ni 3d": {"electrons_per_atom": 8.0, "centre_eV": -3.72, "lower_mark_eV": -5.7, "upper_mark_eV": -1.3}, "Al 3p": {"electrons_per_atom": 0.6, "centre_eV": -4.48, "lower_mark_eV": -6.0, "upper_mark_eV": -2.4}, "O 2p": {"electrons_per_atom": 5.0, "centre_eV": -2.81, "lower_mark_eV": -5.5, "upper_mark_eV": -1.1}}, "states_at_the_fermi_level_per_eV_per_atom": 0.018, "mean_states_per_eV_per_atom_in_ranges_from_the_fermi_level": {"−1.5 to 0 eV": 0.53, "−0.3 to 0 eV": 0.027, "0 to 0.3 eV": 0.051, "0 to 1.5 eV": 0.044}, "shares_at_the_fermi_level_percent": {"O 2p": 64, "Ni 3d": 29, "La 4f": 1, "La 5d": 1, "Al 3p": 1, "the rest": 5}, "states_at_the_fermi_level_per_eV_per_atom_of_its_element": {"La 5d": 0.001, "La 4f": 0.001, "Ni 3d": 0.077, "Al 3p": 0.001, "O 2p": 0.019}}, "structure": {"cell": {"a": 5.401, "c": 13.138}, "sites": [["La", "1a", 0, 0, 0], ["La", "1b", 0, 0, 0.5], ["La", "2d", "1/3", "2/3", 0.166], ["La", "2d", "1/3", "2/3", 0.6673], ["Ni", "2d", "1/3", "2/3", 0.9143], ["Al", "2c", 0, 0, 0.2532], ["Al", "2d", "1/3", "2/3", 0.4174], ["O", "3e", 0.4576, 0, 0], ["O", "3f", 0.5346, 0, 0.5], ["O", "6g", 0.1209, 0.7938, 0.8308], ["O", "6g", 0.1311, 0.3332, 0.3344]], "relaxed_in": "r²SCAN+U (U = 2.4 eV on Ni)", "starting_structure": "a calculated one from the Open Quantum Materials Database"}, "ground_state": {"method": "r²SCAN+U", "program": "our DFT code", "energy_above_hull_meV_per_atom": 11, "magnetic_order": "ferromagnetic", "kind_of_order_is_decided_in_this_method": false}, "notes_on_the_results": {"notes": ["Within 1.5 eV of the Fermi level the density of states, per eV and atom and averaged over about 0.1 eV, is highest (1.15) at the lower end of that range. Within 1.5 eV of the Fermi level it is lowest (0.000) at the upper end of that range.", "The remaining notes are on the crystal's structure and ground state.", "The magnetic order is undecided, since the lowest states are too close to rank with confidence.", "The Ni ions lie on a symmetry axis and, by a rough count from the net moment, may have their d level partly filled, and no run started from a Jahn–Teller distortion that alternates from ion to ion. So r²SCAN+U could have missed a gap that needs such a distortion, or an order of the orbitals or charges.", "The electrons with a U may settle in several states, and this is the lowest that a search found in this cell.", "The crystal comes out as a metal with its U, which suits insulators: a U favours moments, and an order of charges or orbitals that would open a gap can be missed."]}, "run_times": {"this_property": ["Our DFT code, r²SCAN+U single point with density of states (30 atoms, 192 k-points, 980-point k-mesh for the density of states, spin-polarised): 3.3 min on 16 vCPUs (AMD EPYC)."]}}